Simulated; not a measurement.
{"formula": "Ba7Pd2Ag2", "space_group": "Imm2", "property": "electric field gradients and quadrupole couplings", "method": {"name": "r²SCAN", "program": "our DFT code", "known_error": "These runs use our DFT code's usual PAW data, as the ground state did."}, "notes": ["The gradients are for atoms at rest. Vzz is the tensor's principal value of largest size. A coupling is the size of eQVzz/h, for the isotope's tabulated quadrupole moment Q (Stone, IAEA, INDC(NDS)-0833, 2021). A site's number counts its element's sites in the structure's order.", "The gradients are those of the magnetic state, whose order, uneven filling of the orbitals or slight distortion can give a site a gradient or an asymmetry that the structure's symmetry forbids. Where it makes a site's atoms differ, the largest is given. An NQR line leaves out the hyperfine field of that order, which would split it."], "caution": "Some of these results are doubtful; see the notes after them.", "values": {"sites": {"Ba1": {"Vzz_1e21_V_per_m2": 7.25, "asymmetry": 0.61, "Vzz_axis": "along b", "isotope": "137Ba", "quadrupole_coupling_size_MHz": 41.4, "highest_NQR_line_MHz": 21.9}, "Ba2": {"Vzz_1e21_V_per_m2": 4.97, "asymmetry": 0.69, "Vzz_axis": "at 81° to its shortest bond (to Pd)", "isotope": "137Ba", "quadrupole_coupling_size_MHz": 28.3, "highest_NQR_line_MHz": 15.2}, "Ba3": {"Vzz_1e21_V_per_m2": 5.29, "asymmetry": 0.01, "Vzz_axis": "at 89° to its shortest bond (to Pd)", "isotope": "137Ba", "quadrupole_coupling_size_MHz": 30.2, "highest_NQR_line_MHz": 15.1}, "Ba4": {"Vzz_1e21_V_per_m2": 9.19, "asymmetry": 0.22, "Vzz_axis": "at 81° to its shortest bond (to Pd)", "isotope": "137Ba", "quadrupole_coupling_size_MHz": 52.4, "highest_NQR_line_MHz": 26.4}, "Pd": {"Vzz_1e21_V_per_m2": 5.33, "asymmetry": 0.33, "isotope": "105Pd", "quadrupole_coupling_size_MHz": 85.0, "highest_NQR_line_MHz": 25.0}, "Ag1": {"Vzz_1e21_V_per_m2": -0.38, "asymmetry": 0.49}, "Ag2": {"Vzz_1e21_V_per_m2": -0.51, "asymmetry": 0.42}}}, "structure": {"cell": {"a": 4.623, "b": 17.487, "c": 10.877}, "sites": [["Ba", "2a", 0, 0, 0], ["Ba", "4d", 0, 0.1183, 0.4036], ["Ba", "4d", 0, 0.3129, 0.6089], ["Ba", "4d", 0, 0.3617, 0.245], ["Pd", "4d", 0, 0.241, 0.9098], ["Ag", "2a", 0, 0, 0.6643], ["Ag", "2b", 0, 0.5, 0.7346]], "relaxed_in": "r²SCAN", "starting_structure": "a calculated one from the Alexandria database"}, "ground_state": {"method": "r²SCAN", "program": "our DFT code", "energy_above_hull_meV_per_atom": 65, "magnetic_order": "ferromagnetic", "kind_of_order_is_decided_in_this_method": false}, "notes_on_the_results": {"notes": ["The gradient at Pd is what is left of large parts that cancel. In our repeats of gradients over 0.3 × 10²¹ V/m² that passed our other checks, our DFT code's and VASP's sizes differed by over a quarter at 3 of 36 sites of Pd.", "At Pd, Ag1 and Ag2, a coarser mesh of k-points may change the gradient by up to a quarter, or by 0.04 × 10²¹ V/m² where it is small.", "The remaining notes are on the crystal's structure and ground state.", "The magnetic order is undecided, since the lowest states are too close to rank with confidence. DFT often gives a metal weak moments that the real one lacks, so this one's may not be real."]}, "run_times": {"this_property": ["Our DFT code, r²SCAN single point with electric field gradients (11 atoms, 432 k-points, spin-polarised): 7.5 min on 16 vCPUs (Intel Xeon).", "Our DFT code, r²SCAN single point with electric field gradients on a coarser k-mesh as a check (11 atoms, 225 k-points, spin-polarised): 11 min on 4 vCPUs (Intel Xeon).", "Together these used 2.7 vCPU-hours."]}}